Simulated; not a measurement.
{"guest": "Rh", "face": "Al₃Ti(110)", "about": "Rh in place of Al, from the face inwards. That bears on whether it gathers at the face of a growing film of Al3Ti, or is buried in it. The face was cut from the crystal with a = 3.83, c = 8.61 Å, with Al outermost.", "method": "Plane-wave PAW DFT in VASP 6.6.1, with its usual datasets at 450 eV. rev-vdW-DF2 made the structures, from the proposals of the learned potential PET-MAD. RPBE, BEEF-vdW and r²SCAN+rVV10 are single points on those, with all lengths scaled to each one's own lattice. The face is an ideal one, in a small cell with no other defect, and energies are electronic unless they say otherwise. The slab is Al42Ti12, 10.8 Å thick with its lowest 18 atoms held, in a cell of 0.70 nm² by 24.3 Å. Its k-mesh is 3×3 for structures and 4×4 shifted for energies, which are extrapolated from a Gaussian smearing of 0.2 eV, and have a dipole correction. The slab's runs have no spin, and each state was tested for a magnet from one start in rev-vdW-DF2. Against rev-vdW-DF2's, lengths are +1.0% in RPBE, +0.1% in BEEF-vdW, -0.4% in r²SCAN+rVV10. The guest is counted from solid Rh, and the atom that it replaces from solid Al, which needn't be in equilibrium with this compound.", "search": "One Al atom was replaced in each of 4 of its planes, which belong to 2 unlike sublattices. Energies are compared within each. At each site, PET-MAD relaxed 32 starts up to 1.5 Å off the site, and DFT the lowest one or two that stayed within 2.4 Å of it and left the other atoms on theirs. Any structure in which whole planes of the film had slid was set aside, even if lower, since these values are for the unfaulted film. The guest may be lower between the atoms, on top of the face, or where a neighbour has filled the site, none of which is sought here, and nor is any barrier.", "known_errors": ["Our check against measurements, mostly quoted ones, had only lone atoms in pure metals, with no halogen and only two on a lattice site. It added the interstitials' zero-point energies. For the deepest H's energy against the enthalpy of solution in the bulk, in 14 cases (H), rev-vdW-DF2 was off by a mean 0.11 eV (24% of their mean size), and by 21% in the changes between them, which met our mark. The first figure is 42% in RPBE, 52% in BEEF-vdW and 23% in r²SCAN+rVV10. For the face's state against the deepest, beside the enthalpy of segregation, in 15 cases (C, S, Si and H), rev-vdW-DF2 was off by a mean 0.29 eV (23% of their mean size), and by 56% in the changes between them, which missed our mark. The first figure is 25% in RPBE, 25% in BEEF-vdW and 30% in r²SCAN+rVV10. Those on a lattice site were off by 0.70 eV (50%) and 0.75 eV (79%), against measurements that we had marked beforehand as weak.", "In random samples, the differences between a case's states and tops moved by a mean 0.01 eV (1% of their mean size) and at most 0.10 eV, in 174 cases, with two more k-points each way in rev-vdW-DF2. Lone atoms' formation energies then moved by a mean 0.01 eV (1% of their mean size) and at most 0.14 eV, in 171 cases. The Bader charges' grid wasn't tested.", "Our DFT code, a second code with its own datasets, differed on the energies between states and tops by a mean 0.02 eV (1% of their mean size) and at most 0.14 eV, in 122 cases, and in r²SCAN+rVV10 by a mean 0.02 eV (1% of their mean size) and at most 0.15 eV, in 122 cases. It didn't repeat the formation energies.", "On lattice sites, a larger slab moved those differences in rev-vdW-DF2 by a mean 0.11 eV (13% of their mean size) and at most 0.53 eV, in 18 cases, and the formation energies by a mean 0.09 eV (5% of their mean size) and at most 0.59 eV, in 20 cases.", "Between the atoms, a larger slab moved those differences in rev-vdW-DF2 by a mean 0.08 eV (4% of their mean size) and at most 0.37 eV, in 9 cases, and the formation energies by a mean 0.05 eV (4% of their mean size) and at most 0.20 eV, in 9 cases.", "With three times the starts, on the same potential, 1 of 119 states and 1 of 15 tops were new or over 0.05 eV lower."], "sites": [{"site_under_the_outermost_atoms_Å": 0.0, "sublattice": "A", "the_guest_lies": "in the site", "formation_energy_eV": {"rev-vdW-DF2": -0.11, "RPBE": -0.3, "BEEF-vdW": -0.27, "r²SCAN+rVV10": -0.09, "range": "0.21 eV, 109% of their mean size", "signs": "agree"}, "energy_over_that_at_5.4_Å_eV": {"rev-vdW-DF2": 0.15, "RPBE": 0.03, "BEEF-vdW": -0.01, "r²SCAN+rVV10": 0.16, "range": "0.17 eV, of values near zero", "signs": "too near zero to tell"}, "in_rev-vdW-DF2": {"move_off_the_site_Å": 0.17, "height_over_the_clean_face's_outermost_atoms_Å": -0.17, "nearest_neighbours_Å": {"Al": [2.47, 2.62, 2.63, 2.66, 2.66], "Ti": [2.72, 2.74]}, "bader_charge_e": -2.03, "largest_move_of_a_film_atom_Å": 0.11, "it_and_its_neighbours_Å": "Rh 0.00 0.00 -0.17; Al 0.00 0.01 -2.64; Al -2.33 -1.19 0.04; Al 2.33 1.21 0.04; Al -2.17 1.22 -1.09; Al 2.18 -1.21 -1.09; Ti -0.20 -2.49 -1.25; Ti 0.20 2.50 -1.25"}}, {"site_under_the_outermost_atoms_Å": 1.1, "sublattice": "B", "the_guest_lies": "in the site", "formation_energy_eV": {"rev-vdW-DF2": -0.34, "RPBE": -0.4, "BEEF-vdW": -0.39, "r²SCAN+rVV10": -0.32, "range": "0.08 eV, 22% of their mean size", "signs": "agree"}, "energy_over_that_at_4.0_Å_eV": {"rev-vdW-DF2": -0.76, "RPBE": -0.71, "BEEF-vdW": -0.85, "r²SCAN+rVV10": -0.8, "range": "0.14 eV, 18% of their mean size", "signs": "agree"}, "in_rev-vdW-DF2": {"move_off_the_site_Å": 0.15, "height_over_the_clean_face's_outermost_atoms_Å": -1.26, "nearest_neighbours_Å": {"Al": [2.69, 2.69, 2.69, 2.69, 2.87, 2.87, 2.87, 2.87], "Ti": [2.76, 2.77, 2.77]}, "bader_charge_e": -1.96, "largest_move_of_a_film_atom_Å": 0.16, "it_and_its_neighbours_Å": "Rh 0.00 0.00 -1.26; Al -0.22 -2.38 -0.02; Al -2.09 1.16 -0.02; Al 0.22 2.38 -0.02; Al 2.09 -1.16 -0.02; Ti 0.00 0.00 -4.02; Ti -2.45 -1.30 -1.27; Ti 2.45 1.30 -1.27; Al 2.18 -1.23 -2.66; Al 0.21 2.50 -2.66; Al -0.21 -2.50 -2.66; Al -2.18 1.23 -2.66"}}, {"site_under_the_outermost_atoms_Å": 4.0, "sublattice": "B", "the_guest_lies": "beside or over the vacancy, rather than in it", "formation_energy_eV": {"rev-vdW-DF2": 0.43, "RPBE": 0.32, "BEEF-vdW": 0.46, "r²SCAN+rVV10": 0.48, "range": "0.16 eV, 38% of their mean size", "signs": "agree"}, "in_rev-vdW-DF2": {"move_off_the_site_Å": 0.84, "height_over_the_clean_face's_outermost_atoms_Å": -3.92, "nearest_neighbours_Å": {"Al": [2.45, 2.45, 2.47, 2.47], "Ti": [2.77, 2.77, 2.78, 2.81]}, "bader_charge_e": -2.82, "largest_move_of_a_film_atom_Å": 0.19, "it_and_its_neighbours_Å": "Rh 0.00 0.00 -3.92; Al -0.65 -1.88 -2.50; Al 1.92 -0.52 -2.50; Al -0.62 -1.87 -5.41; Al 1.89 -0.53 -5.41; Ti -2.71 -0.54 -4.02; Ti 1.97 1.94 -4.02; Ti -0.38 0.71 -1.26; Ti -0.39 0.73 -6.60"}}, {"site_under_the_outermost_atoms_Å": 5.4, "sublattice": "A", "the_guest_lies": "in the site", "formation_energy_eV": {"rev-vdW-DF2": -0.27, "RPBE": -0.33, "BEEF-vdW": -0.27, "r²SCAN+rVV10": -0.25, "range": "0.08 eV, 29% of their mean size", "signs": "agree"}, "in_rev-vdW-DF2": {"move_off_the_site_Å": 0.02, "height_over_the_clean_face's_outermost_atoms_Å": -5.38, "nearest_neighbours_Å": {"Al": [2.65, 2.66, 2.66, 2.71, 2.78, 2.79, 2.82, 2.82], "Ti": [2.82, 2.83, 2.86, 2.87]}, "bader_charge_e": -2.25, "largest_move_of_a_film_atom_Å": 0.11, "it_and_its_neighbours_Å": "Rh 0.00 0.00 -5.38; Al 0.00 0.01 -2.72; Al 2.35 1.25 -5.34; Al -2.36 -1.24 -5.34; Al 0.00 0.01 -8.08; Al -0.23 -2.43 -6.71; Al 0.22 2.44 -6.71; Al 2.14 -1.19 -3.99; Ti 2.18 -1.23 -6.66; Al -2.15 1.20 -3.99; Ti -2.19 1.24 -6.66; Ti -0.21 -2.51 -4.02; Ti 0.20 2.53 -4.02"}}], "run_times": ["rev-vdW-DF2 single points on a crystal at several volumes in VASP, 3 runs (1 to 4 atoms): 361 to 546 s each on 16 vCPUs (AMD EPYC).", "RPBE single points on a crystal at several volumes in VASP, 3 runs (1 to 4 atoms): 19 to 60 s each on 16 vCPUs (AMD EPYC, Intel Xeon).", "BEEF-vdW single points on a crystal at several volumes in VASP, 3 runs (1 to 4 atoms): 242 to 553 s each on 16 vCPUs (AMD EPYC, Intel Xeon).", "r²SCAN+rVV10 single points on a crystal at several volumes in VASP, 3 runs (1 to 4 atoms): 82 to 242 s each on 16 vCPUs (AMD EPYC).", "a search with the learned potential PET-MAD, 5 runs (54 atoms): 29 to 65 s each on 16 vCPUs (AMD EPYC, Intel Xeon).", "rev-vdW-DF2 relaxation of a slab in VASP, with the learned potential PET-MAD choosing the steps, 6 runs (54 atoms): 385 to 761 s each on 16 vCPUs (AMD EPYC, Intel Xeon).", "rev-vdW-DF2 single point on a slab in VASP, with Bader's charges by critic2, 5 runs (54 atoms): 420 to 1,431 s each on 16 vCPUs (AMD EPYC, Intel Xeon).", "RPBE, BEEF-vdW and r²SCAN+rVV10 single points on a slab in VASP, 5 runs (54 atoms): 1,523 to 2,364 s each on 16 vCPUs (AMD EPYC, Intel Xeon).", "rev-vdW-DF2 test for spin in VASP, 5 runs (54 atoms): 953 to 1,338 s each on 16 vCPUs (AMD EPYC, Intel Xeon)."]}